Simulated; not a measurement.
{"material": "amorphous Sb₁₅Te₅₆S₂₀Se₉", "nominal_atomic_percent": {"S": 20.0, "Sb": 15.0, "Se": 9.0, "Te": 56.0}, "how_its_cells_were_made": "A learned potential (a NEP) cooled 6 melts of about 100 atoms (starting temperature 1200 K) at 0.7 K/ps, under 0.3 GPa, and another, PET-MAD, annealed them. VASP, in r²SCAN+rVV10 without spin, then relaxed each glass's atoms and volume at 0 K. The melts were cooled under a load, which was chosen to bring six trial glasses near their measured densities. So fast a quench leaves more disorder than a real glass has, and the composition may really crystallise or unmix.", "cell": "Number 2 of 6. One cell's values scatter about the glass's.", "atoms_in_the_cell": {"S": 20, "Sb": 16, "Se": 9, "Te": 57}, "structure": {"method": "A learned potential's quench, last relaxed in r²SCAN+rVV10 by our DFT code.", "cubic_cell_side_angstrom": 14.872, "positions_angstrom": {"S": [[3.88, 8.16, 13.65], [3.36, 5.3, 0.95], [11.27, 5.49, 4.55], [9.54, 6.21, 1.67], [6.31, 8.13, 7.98], [7.61, 1.75, 6.48], [9.77, 4.0, 7.39], [5.14, 6.23, 10.91], [8.36, 1.03, 3.07], [11.17, 1.4, 5.31], [2.07, 3.42, 3.85], [13.31, 13.68, 8.09], [8.8, 6.45, 10.25], [12.16, 10.48, 7.48], [7.47, 7.67, 13.43], [7.48, 5.78, 4.82], [7.48, 4.07, 12.62], [9.77, 7.59, 6.92], [4.93, 1.48, 3.72], [14.54, 5.64, 3.25]], "Sb": [[9.25, 3.01, 5.05], [3.37, 7.82, 1.2], [14.11, 11.76, 6.76], [5.42, 6.19, 13.43], [13.16, 7.7, 3.63], [7.92, 5.97, 7.26], [10.37, 14.53, 3.78], [7.27, 8.48, 10.25], [6.77, 0.2, 4.77], [9.45, 7.13, 4.12], [0.83, 5.51, 5.4], [11.35, 12.44, 8.98], [6.55, 4.29, 10.35], [4.11, 4.8, 3.7], [9.1, 6.0, 12.7], [11.69, 5.76, 7.0]], "Se": [[9.35, 9.94, 9.6], [3.04, 7.06, 4.44], [11.23, 10.41, 4.27], [2.11, 1.17, 7.59], [5.86, 7.69, 2.03], [14.15, 11.59, 11.72], [12.7, 2.59, 12.21], [4.64, 2.47, 10.86], [5.34, 11.79, 0.85]], "Te": [[12.68, 13.6, 12.22], [10.69, 11.43, 2.03], [2.41, 10.16, 5.75], [2.3, 13.51, 7.32], [3.7, 3.23, 13.12], [8.71, 13.24, 14.35], [6.08, 10.85, 7.56], [0.1, 9.82, 2.85], [2.26, 7.41, 8.37], [3.05, 12.62, 4.72], [14.52, 4.08, 9.16], [4.4, 4.42, 6.62], [14.68, 8.03, 13.91], [13.68, 0.83, 10.48], [0.18, 0.91, 14.13], [12.71, 6.33, 11.77], [11.92, 0.44, 1.41], [9.02, 9.62, 0.69], [5.18, 11.1, 13.22], [4.38, 13.54, 10.16], [1.47, 12.97, 0.2], [2.38, 4.78, 9.42], [13.11, 12.98, 4.3], [6.16, 1.71, 14.7], [13.73, 3.45, 6.57], [6.75, 13.55, 8.4], [12.41, 7.15, 0.49], [1.39, 0.88, 11.65], [7.14, 11.22, 3.69], [4.98, 0.01, 1.82], [14.46, 0.5, 4.71], [11.38, 4.09, 10.57], [4.66, 1.78, 7.33], [1.6, 14.74, 2.95], [14.11, 7.8, 6.27], [9.43, 13.28, 6.99], [9.48, 3.81, 1.54], [1.7, 2.39, 1.41], [9.9, 0.65, 13.25], [12.77, 4.24, 0.03], [1.75, 11.53, 12.63], [8.65, 10.63, 5.95], [0.92, 4.99, 0.27], [3.01, 11.04, 1.73], [4.18, 10.8, 9.96], [8.62, 1.05, 10.82], [13.38, 10.14, 0.56], [5.22, 9.14, 4.13], [6.68, 3.87, 1.41], [13.03, 2.73, 2.47], [1.46, 4.93, 12.23], [0.6, 8.88, 9.99], [12.75, 8.28, 9.81], [10.58, 9.59, 13.29], [10.58, 0.62, 8.94], [6.17, 13.62, 12.51], [9.07, 11.45, 11.8]]}}, "density": {"method": "The volume that VASP's r²SCAN+rVV10 gave after the learned potential's quench.", "known_error": "It was about 4% under the measured density in 32 chalcogenide glasses and films.", "g_per_cm3": 5.34}, "thermal_conductivity": {"method": "Calculated by the harmonic theory of Allen and Feldman, in r²SCAN+rVV10 without spin, by our plane-wave PAW DFT code. That relaxed the cell's atoms again at its volume, to 0.003 eV/Å, and found its force constants by perturbation theory, at 300 eV and Γ. They were interpolated to 4×4×4 wavevectors. The long-ranged forces of the Born charges are left out in this cell, where the filled and empty levels at that k-point, which may be a defect's, lie within 0.5 eV, and the levels there are smeared by 0.05 eV. A mode's diffusivity sums its couplings to the others by the heat flux, and we gave that sum's delta function a Gaussian's standard deviation of 0.3 meV, which is four spacings of the lower half of the modes. The modes have Bose–Einstein statistics, and the structure is frozen at every temperature. Anharmonicity, the long free paths of sound waves, any electrons' heat and a film's interfaces are left out.", "known_error": "It usually reads low, and it failed its check on changes. For about 35 chalcogenide glasses and films at room temperature, it gave a median of about 0.75 of the measured value, and 0.6 to 1.15 for eight in ten. Most bulk selenides read about 0.7, as did Ge₂Sb₂Te₅, the best-measured film, while one laboratory's films and two Te-rich glasses mostly read high. It followed the changes among bulk Ge–Ga–Se glasses, but among like tellurides it did worse than assuming none. Other temperatures are unchecked, and many such glasses soften or crystallise below 600 K.", "at_300_k_w_per_m_k": 0.15, "along_x_y_and_z_at_300_k_w_per_m_k": [0.14, 0.155, 0.156], "by_temperature_w_per_m_k": {"100 K": 0.141, "150 K": 0.147, "200 K": 0.149, "250 K": 0.15, "300 K": 0.15, "400 K": 0.151, "500 K": 0.151, "600 K": 0.152}}, "run_times": ["r²SCAN+rVV10 relaxation, perturbation theory and Allen–Feldman sums in our DFT code (102 atoms): 2,987 s on 16 vCPUs (AMD EPYC)."]}